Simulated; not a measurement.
{"material": "amorphous Sn₄₅Ga₂₈Si₂₀Hf₇ oxide", "family": "amorphous oxide semiconductors", "design": {"base": "Sn", "second": "Si", "second_percent": 20, "third": "Hf", "third_percent": 7, "fourth": "Ga", "fourth_percent": 28}, "nominal_atomic_percent": {"Ga": 9.79, "Hf": 2.45, "O": 65.03, "Si": 6.99, "Sn": 15.73}, "method": "One cell of this glass, which learned potentials quenched from the melt and DFT then relaxed. One cell's values scatter about the glass's. Springs kept the hot anions from pairing. So fast a quench leaves more disorder than a real glass has, and the composition may really crystallise or unmix. VASP then calculated the cells in r²SCAN+rVV10 at one k-point, without spin. A cell counts as relaxed if no force is over 0.15 eV/Å. A learned potential proposes how the ions follow a strain or a field, and directions in which it slides are pinned. That can leave one cell's modulus a fifth too high. The moduli are Voigt's averages, an upper bound. Neighbours are counted within 1.32 times the cation's usual distance to its three nearest anions, and their means are over the cations. The mean bond length averages each kind of bond's median. The formation energy is from the elements' crystals and molecules, whose runs had their own cutoff and k-meshes, with no correction. The electrons' responses are plain r²SCAN's. The spectrum is of independent electrons on a finer mesh, with the empty bands raised by HSE06's shift. Tauc's line is fitted where α is 30,000 to 200,000 per cm, and no gap is given where it ends well below the cells' lowest transitions. The index is at 633 nm, from ε∞ in a finite field, with that spectrum's dispersion.", "check_against_measurements": {"summary": "Against measurements on dense films and bulk glasses of oxides and oxynitrides, this method's mean error, and its root-mean-square error in a change, were: density 1% low and 5% (45 cases); Young's modulus 18% low and 21% (29 cases); index 1% high and 3% (34 cases); dielectric constant κ 3% low and 37% (76 cases); Tauc gap 13% low and 23% (31 cases, and 1 with no value). Over amorphous materials of all sorts, they were 1% high and 2% for 50 bond lengths, and 1% high and 13% for 53 coordination numbers. No formation energy or thermal conductivity was compared.", "properties": {"density": {"bar": "met", "least_change_taken_as_resolved": "12%"}, "Young's modulus": {"bar": "missed, with an error in a change of 21% (23% among films), against a bar of 11% and 64% for predicting no change", "least_change_taken_as_resolved": "26%"}, "refractive index": {"bar": "missed, with an error in a change of 4.1% among films, against a bar of 3.5% and 19% for predicting no change", "least_change_taken_as_resolved": "7%"}, "dielectric constant κ": {"bar": "missed, with an error in a change of 37% (45% among films), against a bar of 15% and 90% for predicting no change", "least_change_taken_as_resolved": "57%"}, "mean bond length": {"bar": "missed, with an error in a change of 2.7% among films, against a bar of 2% and 22% for predicting no change", "least_change_taken_as_resolved": "4%"}, "mean coordination number": {"bar": "missed, with an error in a change of 13% (15% among films), against a bar of 10% and 69% for predicting no change", "least_change_taken_as_resolved": "17%"}}}, "atoms_in_the_cell": {"Ga": 10, "Hf": 3, "O": 67, "Si": 7, "Sn": 16}, "density_g_per_cm3": 5.792, "youngs_modulus_gpa": 111.332, "mean_coordination": 5.389, "mean_bond_length_angstrom": 1.974, "formation_energy_ev_per_atom": -2.193, "bulk_modulus_gpa": 99.373, "shear_modulus_gpa": 42.387, "failures": [], "structure_from_the_learned_potential": {"cubic_cell_side_angstrom": 10.852, "positions_angstrom": {"Ga": [[5.341, 1.452, 8.545], [8.705, 8.87, 4.047], [6.418, 7.726, 1.748], [8.51, 5.599, 3.798], [8.918, 9.652, 0.965], [3.102, 1.361, 0.61], [2.109, 3.8, 1.707], [2.796, 10.401, 7.425], [9.85, 4.81, 8.632], [1.457, 9.486, 10.377]], "Hf": [[7.89, 7.102, 9.696], [4.464, 5.378, 3.03], [5.985, 0.719, 0.668]], "O": [[7.971, 0.134, 0.116], [5.868, 5.384, 7.479], [3.353, 3.557, 3.257], [1.694, 2.032, 1.927], [5.164, 4.384, 1.526], [4.76, 7.359, 2.742], [1.001, 2.717, 5.191], [5.47, 2.164, 4.31], [7.257, 2.276, 1.309], [8.367, 7.202, 4.9], [3.239, 8.171, 0.076], [1.971, 8.502, 4.109], [0.693, 8.494, 6.954], [2.575, 5.642, 2.059], [1.166, 7.83, 9.474], [8.112, 8.054, 0.713], [0.408, 5.571, 4.654], [7.821, 3.65, 3.341], [6.641, 0.383, 2.824], [8.246, 5.664, 8.126], [7.133, 6.044, 2.487], [10.439, 8.285, 3.794], [1.5, 0.222, 6.146], [9.912, 5.837, 2.43], [2.818, 4.597, 6.928], [4.434, 1.463, 1.969], [1.63, 10.651, 8.837], [0.747, 4.711, 0.634], [7.009, 5.168, 10.333], [4.593, 9.918, 3.832], [9.034, 3.963, 0.914], [0.887, 7.502, 1.315], [6.68, 2.05, 9.806], [9.337, 9.886, 5.534], [3.055, 3.19, 0.16], [5.429, 4.79, 4.778], [3.085, 1.219, 4.321], [2.152, 10.644, 0.831], [3.253, 6.298, 4.701], [4.397, 0.446, 7.339], [9.773, 0.757, 7.75], [10.661, 9.915, 0.476], [10.747, 1.713, 10.321], [10.823, 3.531, 7.593], [6.969, 8.768, 3.272], [9.695, 5.964, 10.348], [9.11, 10.307, 2.737], [3.647, 9.01, 6.476], [8.751, 3.357, 9.137], [5.452, 7.406, 5.831], [6.971, 7.971, 7.929], [0.638, 0.305, 3.867], [6.669, 10.153, 5.435], [6.866, 10.816, 7.97], [9.794, 1.769, 1.812], [4.448, 0.865, 10.226], [8.225, 1.714, 5.056], [0.166, 6.045, 7.749], [9.483, 8.039, 8.755], [5.846, 7.369, 10.714], [2.866, 5.282, 9.583], [4.68, 3.357, 8.845], [8.086, 4.86, 5.548], [6.654, 2.657, 7.133], [4.65, 9.136, 9.023], [5.461, 9.595, 0.802], [2.254, 2.579, 8.648]], "Si": [[6.165, 10.086, 3.865], [10.069, 5.201, 0.899], [4.77, 8.592, 10.523], [3.176, 3.674, 9.431], [4.12, 2.112, 3.459], [0.092, 7.642, 8.196], [1.585, 1.29, 4.838]], "Sn": [[7.331, 6.558, 6.502], [0.907, 6.869, 3.2], [1.004, 4.509, 6.185], [2.07, 6.494, 0.082], [5.575, 9.394, 7.263], [0.452, 0.477, 1.799], [6.767, 3.952, 8.739], [6.811, 3.308, 5.218], [8.244, 0.384, 6.604], [8.29, 1.539, 3.039], [4.324, 5.611, 6.269], [7.086, 4.331, 1.364], [8.806, 2.016, 10.653], [3.91, 8.223, 4.524], [0.471, 9.434, 5.226], [0.506, 1.652, 8.455]]}}, "structure_relaxed_by_dft": {"cubic_cell_side_angstrom": 10.805, "positions_angstrom": {"Ga": [[5.308, 1.425, 8.506], [8.649, 8.846, 4.04], [6.377, 7.71, 1.732], [8.498, 5.562, 3.788], [8.887, 9.595, 0.959], [3.09, 1.347, 0.614], [2.119, 3.787, 1.704], [2.761, 10.331, 7.401], [9.816, 4.783, 8.597], [1.467, 9.409, 10.366]], "Hf": [[7.848, 7.076, 9.649], [4.486, 5.358, 3.009], [5.97, 0.721, 0.666]], "O": [[7.948, 0.128, 0.111], [5.848, 5.341, 7.435], [3.361, 3.561, 3.264], [1.703, 2.023, 1.953], [5.13, 4.339, 1.492], [4.721, 7.347, 2.708], [0.971, 2.751, 5.122], [5.473, 2.147, 4.305], [7.237, 2.262, 1.317], [8.327, 7.17, 4.877], [3.22, 8.131, 0.105], [1.946, 8.481, 4.076], [0.718, 8.485, 6.922], [2.59, 5.635, 2.041], [1.173, 7.768, 9.422], [8.08, 7.993, 0.724], [0.37, 5.57, 4.631], [7.816, 3.641, 3.332], [6.613, 0.387, 2.811], [8.215, 5.644, 8.09], [7.057, 6.01, 2.501], [10.379, 8.259, 3.768], [1.453, 0.278, 6.16], [9.859, 5.82, 2.407], [2.806, 4.565, 6.877], [4.425, 1.461, 1.973], [1.617, 10.584, 8.831], [0.756, 4.684, 0.625], [6.986, 5.148, 10.289], [4.544, 9.897, 3.795], [9.001, 3.943, 0.895], [0.862, 7.469, 1.288], [6.648, 2.043, 9.781], [9.278, 9.858, 5.535], [3.036, 3.17, 0.137], [5.425, 4.775, 4.77], [3.079, 1.229, 4.347], [2.168, 10.568, 0.868], [3.233, 6.266, 4.659], [4.357, 0.435, 7.284], [9.68, 0.759, 7.803], [10.622, 9.873, 0.463], [10.737, 1.729, 10.297], [10.784, 3.495, 7.566], [6.919, 8.736, 3.274], [9.669, 5.938, 10.279], [9.071, 10.277, 2.729], [3.604, 8.95, 6.428], [8.714, 3.331, 9.087], [5.433, 7.386, 5.8], [6.931, 7.939, 7.895], [0.64, 0.306, 3.86], [6.611, 10.128, 5.429], [6.808, 10.758, 7.973], [9.776, 1.78, 1.816], [4.429, 0.839, 10.178], [8.22, 1.707, 5.044], [0.163, 6.022, 7.676], [9.444, 8.018, 8.705], [5.816, 7.326, 10.629], [2.848, 5.258, 9.503], [4.671, 3.335, 8.784], [8.089, 4.826, 5.548], [6.663, 2.609, 7.102], [4.573, 9.081, 8.963], [5.462, 9.538, 0.789], [2.269, 2.534, 8.571]], "Si": [[6.115, 10.061, 3.855], [10.033, 5.181, 0.883], [4.74, 8.55, 10.465], [3.162, 3.648, 9.358], [4.112, 2.105, 3.465], [0.098, 7.616, 8.148], [1.568, 1.314, 4.829]], "Sn": [[7.306, 6.526, 6.472], [0.898, 6.854, 3.177], [0.979, 4.508, 6.159], [2.067, 6.451, 0.077], [5.529, 9.344, 7.216], [0.462, 0.475, 1.791], [6.739, 3.919, 8.705], [6.808, 3.295, 5.204], [8.183, 0.408, 6.613], [8.269, 1.526, 3.029], [4.298, 5.609, 6.244], [7.056, 4.309, 1.356], [8.789, 2.006, 10.607], [3.877, 8.195, 4.476], [0.454, 9.416, 5.198], [0.519, 1.611, 8.423]]}}, "run_times": ["melt and quench on the learned potential PET-MAD-S 1.6 (with VASP's single points, to correct its pressure), 6 runs (100 to 103 atoms): 2,214 to 4,654 s each on 16 vCPUs (AMD EPYC, Intel Xeon).", "r²SCAN+rVV10 relaxation in VASP, 6 runs (100 to 103 atoms): 617 to 1,129 s each on 16 vCPUs (AMD EPYC, Intel Xeon).", "r²SCAN response to a field in VASP, 4 runs (100 to 103 atoms): 1,318 to 2,853 s each on 16 vCPUs (AMD EPYC, Intel Xeon).", "r²SCAN+rVV10 force constants in VASP, 4 runs (100 to 103 atoms): 1,330 to 2,381 s each on 16 vCPUs (AMD EPYC, Intel Xeon).", "r²SCAN+rVV10 elastic constants in VASP, 6 runs (100 to 103 atoms): 1,872 to 4,043 s each on 16 vCPUs (AMD EPYC).", "HSE06 levels in VASP, 4 runs (100 to 103 atoms): 266 to 354 s each on 16 vCPUs (AMD EPYC).", "r²SCAN optical spectrum in VASP, 4 runs (100 to 103 atoms): 1,853 to 2,869 s each on 16 vCPUs (AMD EPYC).", "r²SCAN response to a field in VASP (again, by damped steps, as the Born charges had missed their sum rule) (103 atoms): 8,280 s on 16 vCPUs (AMD EPYC)."]}